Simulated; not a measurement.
{"formula": "C8H12CdN6S4", "space_group": "P2_1/c", "property": "Bader charges", "method": {"name": "r²SCAN+rVV10, with Bader's analysis of the density", "program": "our DFT code", "known_error": "In our tests on over 100 crystals, our DFT code's and VASP's mean charges of an element differed by 0.01 e in the median, and by about 0.3 e at most, in perchlorates, where our DFT code's match a calculation with all the electrons."}, "notes": ["Sites are numbered by element in the order of the structure's list, and are given only where an element's atoms differ by 0.05 e or more.", "A Bader charge is not an oxidation state: in a salt it's usually smaller, and in an alloy it also counts how the atoms share the space.", "Our own script averages the atoms' charges, and gives any maximum of the density on a bond between two like atoms of a non-metal or metalloid to those atoms.", "The remaining notes are on the crystal's structure and ground state.", "The gap in r²SCAN+rVV10 is typically 20 to 30% too narrow, by our tests."], "structure": {"cell": {"a": 6.069, "b": 10.457, "c": 11.751, "beta": 99.11}, "sites": [["Cd", "2a", 0, 0, 0], ["C", "4e", 0.0638, 0.1445, 0.2654], ["C", "4e", 0.4045, 0.0157, 0.6042], ["C", "4e", 0.4547, 0.0988, 0.8866], ["C", "4e", 0.4761, 0.6241, 0.9454], ["N", "4e", 0.0534, 0.1013, 0.3567], ["N", "4e", 0.2773, 0.068, 0.9036], ["N", "4e", 0.3038, 0.5708, 0.0092], ["H", "4e", 0.1883, 0.5183, 0.9519], ["H", "4e", 0.2214, 0.6434, 0.0438], ["H", "4e", 0.2714, 0.0524, 0.6471], ["H", "4e", 0.3936, 0.6856, 0.8769], ["H", "4e", 0.409, 0.1809, 0.4941], ["H", "4e", 0.4823, 0.0414, 0.3346], ["S", "4e", 0.0827, 0.207, 0.14], ["S", "4e", 0.3038, 0.647, 0.643]], "relaxed_in": "r²SCAN+rVV10", "starting_structure": "a measured one from the Crystallography Open Database"}, "values": {"mean_charges_e": {"Cd": 1.2, "C": 0.42, "N": -1.31, "H": 0.23, "S": 0.14}, "charges_of_unlike_sites_e": {"C1": 0.56, "C2": 0.27, "C3": 0.58, "C4": 0.27, "N1": -1.42, "N2": -1.39, "N3": -1.12, "H1": 0.51, "H2": 0.48, "H3": 0.12, "H4": 0.11, "H5": 0.09, "H6": 0.08}, "mean_basin_volumes_Å3": {"Cd": 16.2, "C": 9.4, "N": 16.8, "H": 4.6, "S": 28.8}}, "ground_state": {"method": "r²SCAN+rVV10", "program": "our DFT code", "energy_above_hull_meV_per_atom": 185, "magnetic_order": "none"}, "run_times": {"this_property": ["Our DFT code, r²SCAN+rVV10 single point with Bader charges (62 atoms, 54 k-points): 37 s on 16 vCPUs (AMD EPYC)."]}}